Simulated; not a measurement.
{"formula": "Tl3ScPa2Te6", "space_group": "C2/m", "property": "band gap", "method": {"name": "HSE06, without phonons or spin–orbit coupling", "program": "dft", "known_error": "In our tests HSE06 and r²SCAN disagreed on which magnets are half-metals, as on Co₂MnSi and Co₂FeSi, and we have no test of one spin's gap against measurement."}, "notes": ["HSE06 exaggerates a metal's splitting of the spins, and can make a half-metal of one that really has no such gap, or no moments.", "The calculation keeps the crystal's symmetry, so it could miss a gap that needs orbitals or charges to order, or atoms to pair.", "The remaining notes are on the crystal's structure and ground state.", "Few compounds of Pa have been made, so a missing competing phase is likelier than usual.", "A partly filled 5f shell has several states in r²SCAN, and a calculation can end in one that is up to 0.1 eV per atom above the lowest, with another gap and another ranking of the magnetic orders. In our tests, r²SCAN's volumes for metals with moments on uranium, plutonium or americium ran from 6% too small to 15% too large.", "The ground state's moments on protactinium are the spins alone, without the orbital moments that spin–orbit coupling brings. The real moments on protactinium, and their order, may be quite different, and in many such metals they vanish.", "DFT can miss strong correlation in the 5f bands of protactinium, so the real states at the Fermi level may be quite different.", "r²SCAN+rVV10 can give a metal moments that are too large, or that the real one lacks, and can choose the wrong order."], "caution": "The crystal's structure or ground state is in some doubt; see the notes after the results.", "structure": {"cell": {"a": 7.463, "b": 12.767, "c": 8.693, "beta": 106.27}, "sites": [["Tl", "2a", 0, 0, 0], ["Tl", "4g", 0, 0.3261, 0], ["Sc", "2d", 0, 0.5, 0.5], ["Pa", "4h", 0, 0.1594, 0.5], ["Te", "4i", 0.2599, 0, 0.727], ["Te", "8j", 0.2282, 0.3383, 0.7125]], "relaxed_in": "r²SCAN+rVV10", "starting_structure": "a calculated one from the Alexandria database"}, "values": {"band_gap_eV": 0.0, "gap_of_one_spin_eV": 1.44}, "ground_state": {"method": "r²SCAN+rVV10", "program": "dft", "energy_above_hull_meV_per_atom": 45, "band_gap_eV": 0.0, "band_gap_with_spin_orbit_eV": 0.0, "magnetic_order": "ferromagnetic", "kind_of_order_is_decided_in_this_method": false}, "notes_on_the_results": {"notes": ["It is a half-metal in HSE06: the minority spin has a gap of 1.44 eV, with the Fermi level about 1.3 eV above the gap's lower edge.", "In r²SCAN+rVV10 it is a half-metal too.", "The remaining notes are on the crystal's structure and ground state.", "The magnetic order is undecided, since the lowest states are too close to rank with confidence."]}, "run_times": {"this_property": ["HSE06 single point with band energies (12 atoms, 45 k-points, bands at 12 k-points, spin-polarised): 40 min on 32 vCPUs (Intel Xeon).", "PBEsol+U single point, 3 runs (12 atoms, 8 k-points, spin-polarised): 15 to 72 s each on 4 vCPUs (Intel Xeon), summing to 1.9 min.", "PBEsol+U search for the lowest filling of the orbitals (12 atoms, 8 k-points, spin-polarised, light settings): 3.5 min on 4 vCPUs (Intel Xeon).", "HSE06 single point with band energies, with its SCF unconverged, 2 runs (12 atoms, 45 k-points, bands at 12 k-points, spin-polarised): 4.2 to 8.9 min each on 32 vCPUs (Intel Xeon).", "Together these used 29 vCPU-hours."]}}